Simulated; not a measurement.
{"formula": "Fe3Ir", "space_group": "Pmmn", "property": "altermagnetism and spin splitting", "method": {"name": "r²SCAN", "program": "dft", "known_error": "Its classing of a given order agreed with a second analysis for all 137 antiferromagnets in our tests, so it is as sure as the calculated order and structure."}, "notes": ["The values leave out spin–orbit coupling.", "The remaining notes are on the crystal's structure and ground state.", "r²SCAN puts the magnetic metals Cr, Fe and Co too low in energy beside many of their compounds, so one that has been made can seem unstable, most of all where that element is among its competing phases.", "r²SCAN can give a metal moments that are too large, or that the real one lacks, and can choose the wrong order."], "caution": "The crystal's structure or ground state is in some doubt; see the notes after the results.", "structure": {"origin_choice": 2, "cell": {"a": 4.319, "b": 5.08, "c": 4.568}, "sites": [["Fe", "2a", 0.25, 0.25, 0.1575], ["Fe", "4e", 0.25, 0.0079, 0.6619], ["Ir", "2b", 0.25, 0.75, 0.1584]], "relaxed_in": "r²SCAN", "starting_structure": "a calculated one from the Alexandria database"}, "values": {"is_altermagnet": false, "largest_spin_moment_within_a_sphere_μB": 2.88}, "ground_state": {"method": "r²SCAN", "program": "dft", "energy_above_hull_meV_per_atom": 159, "magnetic_order": "antiferromagnetic"}, "notes_on_the_results": {"notes": ["In the calculated order, spins are parallel out to 2.46 Å, and opposed in all of the Fe1–Fe2 pairs at 2.58 Å and in none at 2.61 Å. An element's sites are numbered as they come in the structure. The real crystal's pattern can be another.", "It isn't an altermagnet, since a translation takes one spin's atoms to the other's, which makes the two spins' bands the same at every k-point. None of the orders that were searched is one.", "The remaining notes are on the crystal's structure and ground state.", "The crystal lies 159 meV per atom above another structure of this formula, one built by analogy with a form of Fe₃Co, in space group P4/mmm.", "Against the structure on which the magnetic orders were first compared, the lowest one's relaxation strains the crystal by up to 2.6% and shifts atoms by up to 0.08 Å."]}}